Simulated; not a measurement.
{"formula": "Mn3O4", "space_group": "I4_1/amd", "property": "the optical frequencies, with the atoms that move in each", "method": {"name": "lattice dynamics at Γ, starting from the crystal as relaxed in r²SCAN+D4", "program": "our DFT code", "run_in": "r²SCAN+D4", "as_run": ["Our DFT code calculated the vibrations at Γ from displacements in r²SCAN+D4, for the relaxed crystal, in its magnetic order and averaged over that order's domains."], "in_general": "The harmonic frequencies at the zone centre of the primitive cell are calculated in the ground state's own method and magnetic order, for a metal or an insulator. They leave out the longitudinal shift, anharmonicity and the rest of the zone, so they can't show that a crystal is stable. Against 15 or more crystals' measurements, r²SCAN's and HSE06's highest frequency was typically 2 or 3% off, more if soft. Our DFT code gives the force constants, or VASP the forces on displaced atoms, from which our own scripts take them. The scripts impose the crystal's symmetry and the acoustic sum rule, and find the modes."}, "notes": ["Our DFT code calculated the vibrations at Γ from displacements in r²SCAN+D4, for the relaxed crystal, in its magnetic order and averaged over that order's domains."], "structure": {"origin_choice": 2, "cell": {"a": 5.735, "c": 9.442}, "sites": [["Mn", "4a", 0, 0.75, 0.125], ["Mn", "8d", 0, 0, 0.5], ["O", "16h", 0, 0.0267, 0.2566]], "relaxed_in": "r²SCAN+D4", "starting_structure": "a measured one from the Crystallography Open Database"}, "values": {"lowest_optical_vibration_at_Γ_in_cm⁻¹": 119, "highest_vibration_at_Γ_without_the_longitudinal_shift_in_cm⁻¹": 631}, "notes_on_the_results": {"notes": ["Optical vibrations at Γ in cm⁻¹, each with the element that has the largest share of its kinetic energy: 119 (×2, 82% Mn), 159 (×2, 93% Mn), 164 (×2, 83% Mn), 173 (77% Mn), 182 (95% Mn), 189 (95% Mn), 218 (81% Mn), 230 (×2, 53% O), 267 (89% Mn), 274 (70% O), 286 (×2, 89% O), 306 (100% O), 358 (80% O), 366 (×2, 56% O), 369 (52% O), 375 (100% O), 386 (85% Mn), 391 (100% O), 448 (56% O), 463 (81% O), 482 (×2, 94% O), 483 (×2, 67% O), 512 (89% O), 563 (×2, 100% O), 587 (81% O), 592 (×2, 72% O), 609 (98% O), 625 (88% O), 631 (100% O). In a polar crystal these are the transverse frequencies.", "Each element's frequency in cm⁻¹, if one of its atoms moved in every primitive cell, all in step, with the other atoms held, as a root mean square over sites and directions: Mn 278 and O 448. The root mean square of all the frequencies at Γ, with the three acoustic ones as zero, is 384 cm⁻¹."]}, "run_times": {"this_calculation": ["Our DFT code, r²SCAN+D4 finite-difference Γ-point phonons with their ground state (14 atoms, 144 k-points, spin-polarised): 9.0 min on 16 vCPUs (AMD EPYC)."]}}